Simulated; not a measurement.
{"formula": "Bi4SiSe7", "space_group": "P-3m1", "property": "refractive index and optical absorption", "method": {"name": "r²SCAN+rVV10 by independent particles, moved to HSE06's gap, without excitons, local fields, phonons or spin–orbit coupling", "program": "dft", "known_error": "In our test on PbTe, whose gap spin–orbit coupling nearly closes, this method falsely made it a solar cell of 28% efficiency."}, "notes": ["Local fields would lower the index and the absorption most for light polarised perpendicular to its layers. In our tests on four layered semiconductors, that index less the one within the layers was 0.2 to 0.6 too high, so a large birefringence may be half the real one, and a small one many times too small or of the wrong sign. If p, d or f levels of Bi form a band edge, spin–orbit coupling mixes them, which can brighten a weak or forbidden transition, though not one that parity forbids, and can shrink the spread between polarisations.", "The onsets share the error of HSE06's gap. In our tests on 56 compounds of Tl, Pb or Bi, HSE06 without spin–orbit coupling missed the measured gap by 0.5 eV on average, and was usually too wide.", "The remaining notes are on the crystal's structure and ground state.", "The ground state's two gaps alone don't show whether spin–orbit coupling has inverted the bands.", "Without spin–orbit coupling, the gap in r²SCAN+rVV10 of a compound of Pb, Bi or Po can be far wider than the real one, as it is in PbTe and Bi₂Te₃.", "With spin–orbit coupling a gap in r²SCAN+rVV10 is usually too narrow, unless the bands are inverted, so it needn't be nearer the real one than the gap without."], "caution": "Some of these results are doubtful; see the notes after them.", "values": {"refractive_index_at_long_wavelengths": 4.43, "electronic_permittivity": 19.6, "refractive_index_at_589_nm": 5.64, "refractive_index_at_589_nm_by_polarisation": {"across c": 5.59, "along c": 5.82}, "birefringence_at_long_wavelengths": 0.214, "birefringence_at_589_nm": 0.23, "abbe_number": null, "onset_of_direct_absorption_at_1_per_μm_eV": 1.22, "onset_above_band_gap_eV": 0.41, "onset_of_direct_absorption_at_10_per_μm_eV": 1.55, "direct_absorption_at_589_nm_per_μm": 40, "efficiency_of_an_ideal_solar_cell_0.5_μm_thick_by_direct_absorption_percent": 20.3}, "structure": {"cell": {"a": 4.093, "c": 22.798}, "sites": [["Bi", "2d", "1/3", "2/3", 0.152], ["Bi", "2d", "1/3", "2/3", 0.4143], ["Si", "1a", 0, 0, 0], ["Se", "1b", 0, 0, 0.5], ["Se", "2c", 0, 0, 0.2214], ["Se", "2d", "1/3", "2/3", 0.655], ["Se", "2d", "1/3", "2/3", 0.9355]], "relaxed_in": "r²SCAN+rVV10", "starting_structure": "a calculated one from the Alexandria database"}, "ground_state": {"method": "r²SCAN+rVV10", "program": "dft", "energy_above_hull_meV_per_atom": 112, "magnetic_order": "none"}, "notes_on_the_results": {"notes": ["Spin–orbit coupling takes much of HSE06's gap, so this spectrum, which lacks it, may be far from the real one.", "Every transition is moved up by 0.21 eV, which makes the least direct gap 0.80 eV, as in HSE06. That is also its band gap.", "The transition across r²SCAN+rVV10's least direct gap, at A, is weak: its Kane energy 2|p|²/m is 0.39 eV, as a mean over polarisations (0.00 across c and 1.2 along c). The first transition at that point whose mean Kane energy is 1 eV or more lies 0.86 eV higher.", "Direct absorption that is under 1 per μm, but can still matter in a thick piece, begins at the least direct gap of 0.80 eV.", "Some polarisation reaches 1 per μm at 1.13 eV, and at 1.23 eV all of them do, a spread of 0.10 eV. By axis, it is first reached at 1.23 eV across c and 1.13 eV along c.", "Up to 8 eV, the mean ε₂, smoothed, has a peak of 36 at 2.9 eV.", "Light of 589 nm lies above the direct gap, so the index there is the real part of a complex one, which we haven't tested and which can change fast with the wavelength. The mean index doesn't rise from 656 nm to 486, where it is 5.66 and 5.49, so it has no Abbe number.", "Sunlight (AM1.5G) offers 54.2 mA/cm² above the band gap of 0.80 eV, of which a film 500 nm thick on a mirror, with no reflection at its front, absorbs 42.9. With only the radiative loss of a perfect absorber with that gap, a film's efficiency would be 20.3%.", "Spin–orbit coupling, which is left out, narrows the least direct gap by 0.58 eV, and may move the onsets by as much. A solar cell's efficiency could be far from this one.", "Spin–orbit coupling may invert these bands, which would make this spectrum's edge false."]}, "run_times": {"this_property": ["HSE06 single point with band energies (12 atoms, 98 k-points, bands at 8 k-points): 74 s on 16 vCPUs (AMD EPYC).", "r²SCAN+rVV10 single point with independent-particle optics, 2 runs (12 atoms, 144 k-points): 48 s (1 k-point for the optics, 19 empty bands) and 9.2 min (60 empty bands) on 4 vCPUs (AMD EPYC).", "Together these used 60 vCPU-minutes."]}}